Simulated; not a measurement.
{"title": "The residual resistivity of amorphous Ti54Si36O10", "composition, at.%": {"Ti": 54.3, "Si": 35.7, "O": 10.0}, "series": ["The residual resistivity of amorphous Ti–Si–O with Ti:Si about 3:2", "The residual resistivity of amorphous Ti–Si–O with about 10 at.% O"], "method": "The Kubo–Greenwood formula, summed by our own script on the levels and velocities of plane-wave PAW DFT in VASP 6.6.1, in r²SCAN, PBEsol and LDA, all on structures that PBEsol relaxed at 520 eV on 2×2×2 k-points. Each method has one self-consistent run on each cell, on 8 other inequivalent k-points, at 400 eV, with a Gaussian smearing of 0.1 eV and the PBE PAW datasets O, Si and Ti_pv. The runs have no spin, and no moments were tried. A periodic cell conducts perfectly by itself, so each one's conductivity, as a mean over directions, was summed with an added scattering rate η of 0.1 to 0.5 eV (a Lorentzian's half width), and fitted to 1/(ρ + aη) + cη. The result is the cells' mean ρ, and the extrapolation is our own. The atoms are at rest, so it leaves out phonons, as well as grain boundaries, surfaces, spin–orbit coupling and localisation beyond the cell.", "structures found by": "Three glasses of 140 atoms in a cube were quenched on the learned potential PET-MAD-XS, which has no spin, with every mass set to 40 u. Each random packing was held at 3200 K for 4 ps, cooled to 960 K at a fixed volume, in 20 ps, and then further at zero pressure. The learned potential PET-MAD relaxed its atoms, and PBEsol then relaxed those and its volume. That is a far faster quench than any real one, and a deposited film may be less dense, differently ordered, partly crystalline or of several phases.", "our tests": "We haven't tested the size of the glass's cell, or the speed of its quench.", "lab check": "This method missed its lab check on glasses. r²SCAN (or PBEsol, for one with moments) was off by a factor of 1.5 on average, where our limit for passing is 1.35, against the measured resistivities of 14 amorphous alloys of transition metals with Si, Al or N. It was too low for 12 of them, and sevenfold too low for the richest in Si. It also put two of Ti with Si in the wrong order, among three pairs that differ only in composition. All were of two elements, only one had N, and none had Cu, Ru, Rh, Ir, B, C, O or two transition metals.", "results": {"r²SCAN": {"the residual resistivity, in µΩ·cm": 214, "the same from each cell alone, µΩ·cm": [209, 212, 223], "the same from η of 0.2 to 0.6 eV, µΩ·cm": 213, "states at the Fermi level, per eV and atom": 0.63}, "PBEsol": {"the residual resistivity, in µΩ·cm": 206, "the same from each cell alone, µΩ·cm": [202, 204, 213], "the same from η of 0.2 to 0.6 eV, µΩ·cm": 206, "states at the Fermi level, per eV and atom": 0.71}, "LDA": {"the residual resistivity, in µΩ·cm": 205, "the same from each cell alone, µΩ·cm": [201, 203, 212], "the same from η of 0.2 to 0.6 eV, µΩ·cm": 205, "states at the Fermi level, per eV and atom": 0.72}}, "the methods' range, as % of their mean": 4, "each element's rough share of the states at the Fermi level within the atoms' spheres, in r²SCAN, %": {"Ti": 94, "Si": 4, "O": 1}, "the relaxed cells, in PBEsol": {"density, g/cm³": 4.35, "shortest and typical distance from an atom of the first element to the nearest of the second, Å": {"O–O": [2.39, 2.63], "O–Si": [2.64, 3.02], "O–Ti": [1.89, 1.95], "Si–Si": [2.3, 2.44], "Si–Ti": [2.34, 2.5], "Ti–Ti": [2.52, 2.78]}}, "the first cell": {"vectors, Å": [[12.614, 0.0, 0.0], [0.0, 12.614, 0.0], [0.0, 0.0, 12.614]], "atoms, Å": [["O", 2.92, 2.92, 10.75], ["O", 10.08, 0.72, 7.77], ["O", 0.11, 5.08, 11.19], ["O", 9.91, 10.58, 8.0], ["O", 9.88, 9.93, 10.73], ["O", 4.31, 4.97, 10.78], ["O", 7.41, 8.92, 8.09], ["O", 3.94, 5.64, 1.64], ["O", 11.42, 0.77, 9.93], ["O", 1.26, 3.6, 0.07], ["O", 0.04, 12.06, 3.25], ["O", 0.81, 8.82, 6.82], ["O", 6.51, 5.17, 1.17], ["O", 0.31, 2.5, 8.47], ["Si", 1.52, 10.27, 10.66], ["Si", 7.01, 7.04, 10.59], ["Si", 6.04, 3.5, 4.04], ["Si", 1.84, 1.9, 2.36], ["Si", 5.91, 12.08, 11.1], ["Si", 6.84, 0.32, 6.8], ["Si", 10.18, 3.41, 9.22], ["Si", 4.72, 2.42, 0.68], ["Si", 4.59, 9.91, 0.93], ["Si", 3.04, 10.6, 4.62], ["Si", 5.71, 8.42, 12.03], ["Si", 1.96, 5.95, 8.88], ["Si", 1.77, 0.57, 6.75], ["Si", 3.24, 2.07, 5.4], ["Si", 0.39, 5.16, 2.29], ["Si", 8.44, 3.61, 10.71], ["Si", 2.45, 12.29, 11.59], ["Si", 3.1, 11.39, 2.38], ["Si", 5.97, 2.54, 9.01], ["Si", 8.88, 7.22, 1.35], ["Si", 7.62, 11.75, 9.13], ["Si", 9.74, 10.19, 4.85], ["Si", 7.99, 3.3, 5.52], ["Si", 3.72, 10.65, 7.87], ["Si", 10.46, 6.91, 12.09], ["Si", 0.08, 10.86, 8.91], ["Si", 8.97, 9.57, 1.53], ["Si", 11.33, 0.49, 0.69], ["Si", 4.28, 6.94, 4.83], ["Si", 10.48, 7.5, 5.92], ["Si", 8.1, 5.23, 3.42], ["Si", 1.33, 7.96, 2.23], ["Si", 12.27, 4.34, 5.9], ["Si", 11.71, 9.03, 4.18], ["Si", 0.03, 1.8, 5.6], ["Si", 12.3, 10.53, 0.5], ["Si", 9.32, 3.19, 0.59], ["Si", 8.35, 12.53, 11.39], ["Si", 8.72, 6.42, 7.19], ["Si", 6.47, 0.51, 1.85], ["Si", 6.3, 8.32, 4.15], ["Si", 5.55, 4.8, 7.59], ["Si", 4.5, 8.58, 8.53], ["Si", 1.94, 7.85, 11.17], ["Si", 1.85, 5.68, 5.55], ["Si", 3.6, 1.66, 7.97], ["Si", 6.74, 11.04, 5.32], ["Si", 9.6, 0.37, 4.12], ["Si", 10.81, 7.61, 8.46], ["Si", 11.52, 3.83, 3.65], ["Ti", 0.96, 10.3, 3.11], ["Ti", 2.16, 4.77, 11.3], ["Ti", 0.07, 4.2, 9.35], ["Ti", 6.91, 1.88, 11.92], ["Ti", 4.02, 4.46, 5.26], ["Ti", 1.41, 10.7, 6.56], ["Ti", 6.22, 4.74, 10.14], ["Ti", 1.44, 3.55, 4.12], ["Ti", 1.11, 12.47, 1.33], ["Ti", 12.13, 0.66, 8.01], ["Ti", 8.54, 8.68, 11.8], ["Ti", 6.22, 10.39, 7.57], ["Ti", 12.57, 12.35, 11.12], ["Ti", 6.62, 8.48, 1.72], ["Ti", 1.76, 0.22, 4.22], ["Ti", 6.53, 9.56, 9.96], ["Ti", 9.27, 2.89, 3.28], ["Ti", 10.23, 1.63, 11.23], ["Ti", 12.25, 6.46, 4.25], ["Ti", 9.04, 9.18, 9.08], ["Ti", 12.25, 2.94, 1.09], ["Ti", 10.83, 11.13, 2.63], ["Ti", 5.42, 11.06, 3.16], ["Ti", 10.14, 1.99, 6.11], ["Ti", 5.32, 0.02, 8.77], ["Ti", 7.12, 1.02, 4.31], ["Ti", 6.94, 3.26, 1.74], ["Ti", 1.68, 3.38, 7.15], ["Ti", 6.68, 5.88, 5.56], ["Ti", 2.31, 2.01, 12.49], ["Ti", 4.34, 1.52, 3.16], ["Ti", 0.29, 6.94, 7.13], ["Ti", 1.62, 1.91, 9.7], ["Ti", 2.06, 9.87, 0.51], ["Ti", 9.21, 6.01, 9.84], ["Ti", 8.96, 0.75, 1.52], ["Ti", 4.23, 6.91, 10.35], ["Ti", 11.8, 11.81, 5.12], ["Ti", 8.01, 11.11, 3.16], ["Ti", 4.34, 12.38, 6.05], ["Ti", 8.01, 8.77, 6.11], ["Ti", 3.5, 7.37, 0.59], ["Ti", 4.3, 1.45, 10.74], ["Ti", 1.85, 8.26, 5.09], ["Ti", 11.34, 9.66, 7.02], ["Ti", 5.63, 2.48, 6.38], ["Ti", 11.76, 9.2, 10.96], ["Ti", 2.63, 4.12, 1.45], ["Ti", 11.83, 1.28, 3.24], ["Ti", 9.12, 11.86, 6.65], ["Ti", 11.34, 8.42, 1.53], ["Ti", 3.64, 3.98, 9.11], ["Ti", 9.81, 5.1, 5.18], ["Ti", 4.6, 9.16, 5.94], ["Ti", 10.4, 5.32, 1.84], ["Ti", 3.76, 8.73, 3.03], ["Ti", 2.64, 6.08, 3.13], ["Ti", 6.98, 10.9, 0.4], ["Ti", 8.4, 1.45, 8.71], ["Ti", 12.46, 6.72, 10.07], ["Ti", 2.3, 12.17, 9.0], ["Ti", 6.54, 7.12, 8.15], ["Ti", 9.06, 7.83, 3.71], ["Ti", 8.04, 4.14, 7.89], ["Ti", 4.95, 4.94, 0.03], ["Ti", 4.37, 12.46, 0.52], ["Ti", 10.18, 11.81, 9.54], ["Ti", 10.87, 5.22, 7.71], ["Ti", 4.04, 10.2, 10.8], ["Ti", 10.02, 11.05, 12.42], ["Ti", 5.54, 5.91, 2.83], ["Ti", 3.71, 6.51, 7.24], ["Ti", 10.88, 4.48, 11.57], ["Ti", 7.93, 5.44, 12.46], ["Ti", 1.91, 8.78, 8.6], ["Ti", 0.34, 6.5, 0.19]]}, "run_times": ["melting and quenching, on the learned potential PET-MAD-XS, 3 runs (140 atoms): 1,338 to 1,347 s each on 4 vCPUs (AMD EPYC).", "relaxations with the learned potential PET-MAD, and not DFT, 3 runs (140 atoms): 16 to 29 s each on 4 vCPUs (Intel Xeon).", "PBEsol relaxation, in VASP, 4 runs (140 atoms): 488 to 4,444 s each on 32 vCPUs (AMD EPYC, Intel Xeon).", "r²SCAN single point with optical matrix elements, in VASP, 3 runs (140 atoms): 1,566 to 2,040 s each on 32 vCPUs (AMD EPYC).", "PBEsol single point with optical matrix elements, in VASP, 3 runs (140 atoms): 757 to 1,372 s each on 32 vCPUs (AMD EPYC).", "LDA single point with optical matrix elements, in VASP, 3 runs (140 atoms): 878 to 1,398 s each on 32 vCPUs (AMD EPYC, Intel Xeon)."]}